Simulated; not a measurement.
{"formula": "NbMnSi", "space_group": "Pnma", "property": "Bader charges", "method": {"name": "r²SCAN, with Bader's analysis of the density", "program": "our DFT code", "known_error": "In our tests on over 100 crystals, our DFT code's and VASP's mean charges of an element differed by 0.01 e in the median, and by about 0.3 e at most, in perchlorates, where our DFT code's match a calculation with all the electrons."}, "notes": ["A Bader charge is not an oxidation state: in a salt it's usually smaller, and in an alloy it also counts how the atoms share the space.", "Our own script averages the atoms' charges, and gives any maximum of the density on a bond between two like atoms of a non-metal or metalloid to those atoms.", "Electrons between the atoms, as in an electride, count as an atom's unless the density has a maximum there.", "The remaining notes are on the crystal's structure and ground state.", "r²SCAN can give a metal moments that are too large, or that the real one lacks, and can choose the wrong order."], "structure": {"cell": {"a": 6.351, "b": 3.545, "c": 7.521}, "sites": [["Nb", "4c", 0.0356, 0.25, 0.1737], ["Mn", "4c", 0.137, 0.25, 0.5619], ["Si", "4c", 0.2629, 0.25, 0.8703]], "relaxed_in": "r²SCAN", "starting_structure": "a calculated one from the Open Quantum Materials Database"}, "values": {"mean_charges_e": {"Nb": 1.02, "Mn": 0.09, "Si": -1.1}, "mean_basin_volumes_Å3": {"Nb": 14.3, "Mn": 12.0, "Si": 16.1}}, "ground_state": {"method": "r²SCAN", "program": "our DFT code", "energy_above_hull_meV_per_atom": 0, "magnetic_order": "ferromagnetic"}, "run_times": {"this_property": ["Our DFT code, r²SCAN single point with Bader charges (12 atoms, 540 k-points, spin-polarised): 56 s on 16 vCPUs (AMD EPYC)."]}}